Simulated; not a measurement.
{"formula": "Pd2Al", "space_group": "Pnma", "property": "the formation energy and the cohesive energy", "method": {"name": "the RPA on formation and cohesion, starting from the crystal as relaxed in r²SCAN", "program": "VASP 6.6.1", "as_run": ["VASP calculated the energy by the RPA, with exact exchange, on r²SCAN's orbitals, for the structure that r²SCAN relaxed, and moved no atom."], "by_quantity": ["formation energy, cohesive energy: RPA"], "in_general": "Exact exchange plus correlation in the random-phase approximation (RPA), on r²SCAN's orbitals, for the relaxed crystal, its elements and most free atoms, without vibrations. It takes metals and magnets. In our tests it missed 41 measured formation enthalpies by 0.05 eV per atom on average, and r²SCAN by 0.07. Twelve light insulators' cohesive energies were 0.1 to 0.4 eV per atom below the measurements in Goldzak et al. (2022). VASP gives the exchange and correlation energies. In a second check, our DFT code repeats them for the crystal and most elements, but no free atom. Our own scripts combine and extrapolate runs with several cutoffs, k-meshes, boxes and frozen cores.", "caveats": ["The error is judged from the changes with the k-mesh and from tests against a second program. The cohesive energy's error also has an allowance for the free atoms, which is largest, and partly a guess, for an open d shell. Both errors leave out the RPA's own error.", "The RPA's orbitals, r²SCAN's and not PBEsol's, were chosen here partly because they matched measured energies and volumes slightly better, in tests that may have included this crystal."]}, "notes": ["VASP calculated the energy by the RPA, with exact exchange, on r²SCAN's orbitals, for the structure that r²SCAN relaxed, and moved no atom.", "The exact exchange has a correction for the frozen outer core of Al, from separate runs with and without those shells in the valence.", "The error is judged from the changes with the k-mesh and from tests against a second program. The cohesive energy's error also has an allowance for the free atoms, which is largest, and partly a guess, for an open d shell. Both errors leave out the RPA's own error. Between two forms of one formula the elements cancel, which usually leaves an error of 0.01 to 0.025 eV per atom. The calculations went as far as 32 k-points for Pd₂Al, with reduced cutoffs on the finest mesh."], "values": {"formation_energy_by_the_RPA_in_eV_per_atom": -0.85, "cohesive_energy_by_the_RPA_in_eV_per_atom": 4.31}, "structure": {"cell": {"a": 5.422, "b": 4.068, "c": 7.8}, "sites": [["Pd", "4c", 0.0425, 0.25, 0.2114], ["Pd", "4c", 0.1647, 0.25, 0.5667], ["Al", "4c", 0.1949, 0.25, 0.8951]], "relaxed_in": "r²SCAN", "starting_structure": "a calculated one from the Materials Project"}, "notes_on_the_results": {"notes": ["Formation energy by the RPA: −0.85 ± 0.03 eV per atom, from fcc Pd (space group Fm-3m) and fcc Al (space group Fm-3m), whose energies were found beforehand. Solid Pd and Al are as r²SCAN+rVV10 relaxed them.", "r²SCAN itself gives a formation energy of −0.828 eV per atom. From the RPA's forms of the elements, without the false moments that it gives metallic Pd, it would give about −0.84.", "Cohesive energy by the RPA: 4.31 ± 0.08 eV per atom, from free atoms, without zero-point motion. For comparison, it gives 3.57 for fcc Pd and 3.22 for fcc Al, in eV per atom.", "r²SCAN itself gives a cohesive energy of 4.76 eV per atom. On the same structure as the RPA, exact exchange alone gives 1.2 eV per atom."], "on_the_method": {"uncertainty_of_the_calculation": {"formation energy": "0.03 eV per atom", "cohesive energy": "0.08 eV per atom"}}}, "run_times": {"this_calculation": ["Choice of k-meshes: 1 s on 4 vCPUs (AMD EPYC).", "VASP, r²SCAN ground state (12 atoms, 1,296 k-points): 14 min on 16 vCPUs (AMD EPYC).", "VASP, RPA@r²SCAN total energy with its ground state (12 atoms, 6 k-points, 460 eV cutoff, all bands, 307 eV response cutoff): 66 min on 32 vCPUs (Intel Xeon).", "VASP, EXX@r²SCAN energy with its ground state, 2 runs (12 atoms, 16 k-points): 6.4 to 7.6 min each on 16 vCPUs (AMD EPYC).", "VASP, RPA@r²SCAN total energy at reduced cutoffs with its ground state (12 atoms, 6 k-points, 380 eV cutoff, bands to 220 eV, 150 eV response cutoff): 9.4 min on 16 vCPUs (AMD EPYC).", "VASP, RPA@r²SCAN total energy at reduced cutoffs with its ground state, 2 runs (12 atoms, 380 eV cutoff, bands to 220 eV, 150 eV response cutoff): 24 min (18 k-points) and 60 min (32 k-points) on 32 vCPUs.", "Together these used 90 vCPU-hours."]}}